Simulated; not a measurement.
{"formula": "BaMn2Sb2", "space_group": "I4/mmm", "property": "relaxed structure and ground state", "method": {"name": "BLYP", "program": "dft", "in_general": "The crystal is relaxed with density functional theory in a plane-wave PAW code, using BLYP, a GGA functional, with spin. DFT starts from a learned potential's guess (PET-MAD or PET-OMat) where that lies near the starting structure, and from the starting structure too where the guess goes far. A few collinear magnetic orders are tried wherever a moment survives, and the relaxation keeps the starting symmetry unless such an order lowers it. All this is at 0 K, for perfectly ordered crystals, without zero-point energy, spin–orbit coupling, a Hubbard U or long-range dispersion forces."}, "structure": {"cell": {"a": 4.464, "c": 14.631}, "sites": [["Ba", "2a", 0, 0, 0], ["Mn", "4d", 0, 0.5, 0.25], ["Sb", "4e", 0, 0, 0.3602]], "relaxed_in": "BLYP", "starting_structure": "a calculated one from the Materials Project", "before_relaxation": {"space_group": "I4/mmm", "cell": {"a": 4.53, "c": 12.944}, "sites": [["Ba", "2a", 0, 0, 0], ["Mn", "4d", 0, 0.5, 0.25], ["Sb", "4e", 0, 0, 0.3638]]}}, "values": {"volume_Å3_per_atom": 29.16, "density_g_per_cm3": 5.59, "formation_energy_eV_per_atom": -0.432, "band_gap_eV": 0.35, "least_direct_gap_eV": 0.48, "magnetic_order": "antiferromagnetic", "net_spin_moment_μB_per_formula_unit": 0.0, "largest_atomic_spin_moment_μB": 3.76}, "notes_on_the_results": {"notes": ["Relaxed BaMn₂Sb₂: space group I4/mmm, 5 atoms in the primitive cell, 29.16 Å³ per atom, 5.59 g/cm³", "Neighbours: Ba has 8 Sb at 3.76 Å, 8 Mn at 4.29 Å and 4 Ba at 4.46 Å. Mn has 4 Sb at 2.75 Å and 4 Mn at 3.16 Å. Sb has 4 Mn at 2.75 Å and 4 Ba at 3.76 Å.", "Formation energy: −0.432 eV per atom, from bcc Ba (space group Im-3m), α-Mn (space group I-43m, taken as ferrimagnetic, unlike the real metal) and rhombohedral Sb (space group R-3m).", "Magnetism: antiferromagnetic, with no net moment. Spins are opposed in all of the Mn–Mn pairs at 3.16 Å and in none at 4.46 Å. The spins form alternating (101) layers, 2.1 Å apart. The moments within atomic spheres, whose radii are about 0.4 of each atom's shortest bond and so grow with it, are Mn ±3.76 μB.", "This is the lowest state found from 18 collinear starts. On one structure close to the final one, rougher runs with fewer k-points give the states these energies in meV per Mn, by the share of Mn–Mn pairs that are opposed: this order (all at 3.16 Å and all at 7.32 Å), −324; all at 3.16 Å and none at 7.32 Å, −312; half at 3.16 Å and all at 7.32 Å, −241; half at 3.16 Å and half at 7.32 Å, −171; parallel, 0. With each relaxed and with the full k-points, this state lies 307 meV per Mn below parallel spins. The list leaves out further states, from −3.2 up. In the list, the states at −171 and 0 are metals.", "Band gap (BLYP): 0.35 eV, indirect, from a point near k = (0.05, 0.05, 0) to the zone-boundary point k = (0.5, 0.5, 0). The least direct gap is 0.48 eV, at a point near k = (0, 0, 0.55). Here k is in the reciprocal axes of the conventional cell."]}, "run_times": {"this_calculation": ["BLYP single point, 27 runs (spin-polarised): from 5 s (5 atoms, 75 k-points) to 28 s (5 atoms, 800 k-points) on 4 vCPUs, summing to 5.8 min.", "BLYP relaxation, 4 runs (spin-polarised): from 9 s (10 atoms, 64 k-points, 2 steps) to 20 s (5 atoms, 256 k-points, 6 steps) on 4 vCPUs, summing to 56 s.", "BLYP relaxation (10 atoms, 128 k-points, spin-polarised, 5 steps): 6 s on 16 vCPUs (AMD EPYC).", "BLYP single point with band energies, 4 runs (5 atoms, 288 k-points, spin-polarised): from 18 s (bands at 87 k-points) to 21 s (bands at 22 k-points) on 4 vCPUs, summing to 78 s.", "Together these used 34 vCPU-minutes."]}}